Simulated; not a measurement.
{"formula": "Y2RuIrIn", "space_group": "Imm2", "property": "relaxed structure and formation energy", "method": {"name": "r²SCAN", "program": "dft", "known_error": "On alloys and other crystals with few anions or none in our tests, it missed measured formation enthalpies by 0.05 eV per atom and volumes by 1.5% on average. Its competing phases and elements may have used any of our builds. Put on one zero, their energies agreed within 0.13 meV per atom in nine of ten, but about one magnetic run in fifty ended in another state."}, "notes": ["A learned potential took the relaxation's first steps, and DFT finished it. No distortion of lower symmetry was looked for, except any that an order of spins or orbitals brings, so the crystal may be unstable against one.", "The values with spin–orbit coupling rest on a further run, with no atom moved. All the others leave it out.", "The hull is built from a list of measured and predicted phases of these elements, in the same method. Most of those were relaxed by a learned potential and then loosely by DFT, which in a few left the potential's cell as it was.", "In our tests the cohesive energies of 22 transition metals missed by 0.4 eV per atom on average, and a compound carries its elements' errors in proportion.", "The states at the Fermi level are averaged over about 0.1 eV.", "The formation energy is relative to hcp Y (ferromagnetic in r²SCAN, unlike the real metal; the moments lower that metal by about 40 meV per Y atom), hcp Ru, fcc Ir and tetragonal In.", "Our list of phases has no other structure of this formula, so none was compared."], "values": {"formation_energy_eV_per_atom": -0.657, "energy_above_hull_meV_per_atom": 9, "cohesive_energy_eV_per_atom": 5.47, "band_gap_eV": 0.0, "states_at_fermi_level_per_eV_per_atom": 0.49, "unenhanced_sommerfeld_coefficient_mJ_per_K2_per_mol_of_atoms": 1.16, "density_g_per_cm3": 9.04, "volume_Å3_per_atom": 21.53, "magnetic_order": "none", "formation_energy_with_spin_orbit_eV_per_atom": -0.655, "band_gap_with_spin_orbit_eV": 0.0, "states_at_fermi_level_with_spin_orbit_per_eV_per_atom": 0.49, "dimensions_of_bonding": 3, "is_polar": true, "nearest_neighbours_Å": {"Ru–Ir": 2.45, "Ru–In": 2.76, "Y–Ir": 2.97}, "neighbours": {"Y": "3 Ir (1 at 2.97 and 2 at 3.06 Å), 3 Ru (1 at 2.98 and 2 at 3.06 Å), 4 In (2 at 3.28, 1 at 3.39 and 1 at 3.45 Å) and 5 Y (1 at 3.50 and 4 at 3.73 Å)", "Ru": "1 Ir at 2.45 Å, 2 In at 2.76 Å and 6 Y (2 at 2.98 and 4 at 3.06 Å)", "Ir": "1 Ru at 2.45 Å, 2 In at 2.79 Å and 6 Y (2 at 2.97 and 4 at 3.06 Å)", "In": "2 Ru at 2.76 Å, 2 Ir at 2.79 Å and 8 Y (4 at 3.28, 2 at 3.39 and 2 at 3.45 Å)"}, "lowest_mixture_of_other_formulas": [{"formula": "Y11Ir4In9", "space_group": "Cmmm", "share_of_atoms": 0.457, "formation_energy_eV_per_atom": -0.774, "structure_is_from": "Alexandria"}, {"formula": "Y2Ru3Ir", "space_group": "P6_3/mmc", "share_of_atoms": 0.4, "formation_energy_eV_per_atom": -0.479, "structure_is_by_analogy": true}, {"formula": "Y2Ir2In", "space_group": "Immm", "share_of_atoms": 0.143, "formation_energy_eV_per_atom": -0.849, "structure_is_from": "OQMD"}], "energy_above_that_mixture_meV_per_atom": 9}, "structure": {"cell": {"a": 4.382, "b": 8.371, "c": 5.868}, "sites": [["Y", "4d", 0, 0.291, 0], ["Ru", "2a", 0, 0, 0.2928], ["Ir", "2a", 0, 0, 0.711], ["In", "2b", 0, 0.5, 0.506]], "relaxed_in": "r²SCAN", "before_relaxation": {"source": "a calculated one from the Open Quantum Materials Database", "space_group": "Imm2", "cell": {"a": 4.397, "b": 8.411, "c": 5.905}, "sites": [["Y", "4d", 0, 0.2912, 0], ["Ru", "2a", 0, 0, 0.2912], ["Ir", "2a", 0, 0, 0.7112], ["In", "2b", 0, 0.5, 0.5058]]}}, "notes_on_the_results": {"notes": ["No lower state came from starting with parallel or opposed spins."]}, "run_times": {"relaxation_and_ground_state": ["The learned potential PET-MAD, first guess at the structure, which DFT may not use (5 atoms): 9 s on 4 vCPUs (Intel Xeon).", "r²SCAN single point, 9 runs: from 9 s (5 atoms, 288 k-points, light settings) to 26 s (10 atoms, 144 k-points, spin-polarised, light settings) on 4 vCPUs (AMD EPYC), summing to 2.2 min.", "r²SCAN single point, 3 runs (10 atoms, spin-polarised, light settings): from 14 s (144 k-points) to 16 s (180 k-points) on 16 vCPUs (AMD EPYC), summing to 46 s.", "r²SCAN relaxation (5 atoms, 432 k-points, 6 steps): 18 s on 4 vCPUs (AMD EPYC).", "r²SCAN relaxation (5 atoms, 864 k-points, 4 steps): 12 s on 16 vCPUs (AMD EPYC).", "r²SCAN single point with band energies (5 atoms, 576 k-points, bands at 348 k-points): 10 s on 16 vCPUs (AMD EPYC).", "r²SCAN single point with density of states (5 atoms, 256 k-points, 2,048-point k-mesh for the density of states): 22 s on 4 vCPUs (AMD EPYC).", "r²SCAN+SOC single point with density of states (5 atoms, 256 k-points, 2,048-point k-mesh for the density of states): 22 s on 16 vCPUs (AMD EPYC).", "Together these used 36 vCPU-minutes."]}}